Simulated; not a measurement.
{"material": "amorphous SiO₂/largely crystalline HfO₂ with an oxide layer of 75% Ti and 25% Yb", "family": "dipole layers between amorphous silica and largely crystalline hafnia", "design": {"dopant": "Ti", "codopant": "Yb", "share": 25}, "added_cations_1e14_per_cm2": {"Ti": 5.44, "Yb": 1.81}, "method": "Learned potentials made this structure. NEP89 quenched the two films, and PET-MAD relaxed them, and then, with every mass set to 25 u, melted the middle of the stack at 5000 K, held it at 3200 K for 4.5 ps, cooled it to 1400 K in 9 ps and then to 100 K, and relaxed it. r²SCAN in VASP at 420 eV (PAW, Γ point, dipole correction) then relaxed it for up to 12 steps, towards 0.12 eV/Å. Atoms tagged 0 stayed where the potentials put them, and those tagged 2 moved as one body. A threshold shift is the vacuum step of a blank, which is the same stack with a layer of HfO₂, less this stack's. The learned potential is poor for open 4f shells, so it melted Lu in place of Yb, and only the DFT relaxation tells the two apart. There Yb is trivalent, with its 4f electrons held in the core, so their levels are left out of the gap. Our DFT code has no PAW file of Eu, Gd or Yb with 4f in the core, so VASP calculated these cells. The undoped ones are our DFT code's.", "check_against_measurements": "This method missed its check: for six elements, differences between mean shifts were 0.32 V off, where 0.25 was allowed and predicting no change gives 0.44. That supports a large change's direction, and not its size. The other quantities are unchecked. Measured with Ti alone, in other stacks: about +0.25 V for 1 nm of its oxide (Maeng et al., Applied Physics Letters 96, 082905, 2010). No measured shift was compared for Yb.", "limits": "There is no silicon channel, gate metal or fixed charge, and the layer was put at the interface by hand. The potentials have no explicit long-range electrostatics. PET-MAD's energies favour large dipoles more than r²SCAN's do, so it probably exaggerates differences between layers. The slab's free faces can set its gap. The melt's height is fixed by an assumed volume for each oxide, which the added thickness mostly repeats.", "note": "This is one small glass. Its step scatters from glass to glass by 0.6 to 1.2 V, depending on the layer, so only the mean of many is a prediction. A state's shares are of its weight inside VASP's PAW spheres, and another division would give other shares.", "zero_of_the_shifts": "The blank only adds HfO₂ to HfO₂, which should shift nothing, yet its vacuum step lies 0.26 ± 0.05 V from that of the stack with no layer, for an unknown cause. So the zero of these shifts is unsure by about that much, and those from the blank were mostly more negative than the measured ones. This layer's mean shift is negative from the blank and positive from the stack with no layer, so the calculation doesn't show which way it moves a threshold.", "threshold_shift_of_all_cells_V": {"mean": -0.087, "standard_error": 0.07, "cells": 126, "mean_from_the_stack_with_no_layer": 0.182}, "r2SCAN": {"vacuum_step_hafnia_less_silica_eV": -0.781, "slab_gap_eV": 2.578, "highest_filled_state_shares": {"O": 0.91, "Si": 0.0, "Hf": 0.09, "Ti": 0.0, "Yb": 0.0}, "lowest_empty_state_shares": {"O": 0.1, "Si": 0.0, "Hf": 0.02, "Ti": 0.86, "Yb": 0.01}, "threshold_shift_V": -0.863, "largest_force_left_eV_per_angstrom": 0.11, "dopants": {"Ti": {"effective_coordination_number": 4.39, "oxygen_bond_angstrom": 1.875, "share_of_its_oxygens_on_Si": 0.19, "share_of_its_oxygens_on_Hf": 0.62}, "Yb": {"effective_coordination_number": 5.53, "oxygen_bond_angstrom": 2.212, "share_of_its_oxygens_on_Si": 0.09, "share_of_its_oxygens_on_Hf": 0.91}}, "Si_O_Si_bridges": 43, "oxygens_on_one_Si": 10, "O_O_bonds": 0}, "structure_from_the_learned_potentials": {"cell_angstrom": [10.5, 10.5, 29.0], "elements": "O Si Si O O Si Si O O Si O O Si O O O O O Si O O O O O O O O O Si O O Si O O O Si Si O O O Si O O O Si O O Si O O Si Si Si O Si O O O O Si O O Si Si Si O Si Si O O O O O O Hf O Hf Hf O O O O Hf Hf O Hf O O O O O O Hf Hf O O Hf Hf O O Hf O O Hf Hf O O O O Hf Hf O O Hf O O Hf O O O O O Hf O O Hf O Hf O Hf O O O O Hf O O O Hf O O O O Hf Ti O O O Yb O Ti O O Ti O O Ti O O Ti Yb Ti O O O O O", "tags": "01110100000101101000111101010101000000001111011110100011100101011101100111221122212122111222121122112212222111121121112212121211122222121122112111111111111111111111111", "positions_angstrom": [[0.079, 10.281, 7.825], [9.305, 4.368, 13.277], [7.57, 5.791, 11.205], [1.247, 3.755, 10.028], [1.404, 2.57, 7.621], [6.103, 4.007, 9.084], [5.028, 10.358, 7.189], [2.867, 2.865, 5.511], [10.083, 4.404, 7.845], [9.795, 4.608, 6.233], [2.537, 8.238, 8.593], [8.239, 2.233, 11.185], [1.362, 2.436, 6.0], [10.219, 7.794, 12.678], [6.213, 0.429, 11.166], [9.0, 10.304, 5.666], [8.762, 6.81, 10.754], [5.268, 10.115, 8.768], [1.043, 3.939, 8.421], [8.203, 4.44, 5.882], [0.014, 8.844, 10.097], [6.385, 6.575, 12.011], [0.507, 2.141, 11.93], [1.008, 6.766, 10.445], [4.459, 1.349, 6.886], [1.601, 6.499, 14.428], [0.972, 0.906, 5.609], [5.549, 8.555, 10.77], [0.024, 10.211, 6.188], [2.595, 3.646, 12.498], [4.045, 9.175, 6.656], [6.63, 2.038, 11.245], [6.815, 3.069, 7.665], [0.403, 8.743, 5.666], [2.076, 5.134, 8.026], [9.358, 0.05, 8.877], [3.682, 5.298, 8.248], [0.218, 3.483, 5.473], [10.279, 6.094, 5.783], [7.656, 1.917, 5.546], [5.444, 7.871, 12.272], [3.807, 5.192, 14.393], [8.052, 4.755, 12.344], [4.195, 2.523, 14.497], [0.621, 7.326, 6.406], [4.777, 5.062, 9.47], [5.915, 2.35, 12.633], [6.34, 9.764, 9.986], [7.952, 9.652, 9.622], [2.228, 7.192, 6.196], [3.223, 6.727, 14.268], [4.264, 2.882, 6.357], [7.805, 0.562, 6.411], [8.265, 0.832, 7.956], [9.647, 1.426, 11.435], [5.876, 2.706, 9.997], [7.225, 4.957, 9.831], [6.435, 10.212, 6.407], [4.238, 3.925, 7.614], [3.159, 3.702, 14.064], [4.31, 6.599, 7.494], [3.988, 7.366, 12.92], [3.308, 7.849, 7.205], [1.187, 3.579, 11.66], [1.084, 7.883, 9.236], [10.059, 0.951, 9.967], [7.058, 3.302, 6.094], [10.165, 7.516, 11.129], [9.528, 5.411, 14.481], [5.545, 3.432, 5.478], [0.199, 7.421, 7.991], [0.117, 4.598, 12.312], [10.268, 5.628, 17.963], [6.513, 4.353, 15.57], [4.506, 3.848, 22.001], [0.624, 3.85, 23.476], [5.978, 9.154, 19.382], [0.465, 5.474, 15.859], [5.922, 5.603, 21.519], [3.392, 5.598, 21.713], [3.066, 0.346, 23.524], [10.161, 3.704, 16.4], [7.17, 2.097, 23.102], [1.075, 5.657, 19.435], [8.644, 5.598, 21.714], [7.171, 9.096, 23.102], [10.173, 3.831, 19.794], [10.25, 1.892, 17.995], [7.314, 0.358, 19.368], [8.316, 7.346, 23.526], [5.875, 3.851, 23.474], [5.919, 2.1, 21.516], [5.157, 0.595, 13.38], [1.921, 9.095, 23.103], [2.169, 3.943, 19.725], [10.04, 7.33, 19.801], [1.921, 5.596, 23.104], [4.508, 7.348, 22.003], [7.932, 5.658, 17.569], [4.802, 0.406, 19.784], [1.921, 2.097, 23.102], [0.625, 0.35, 23.475], [7.053, 0.836, 14.481], [9.758, 3.848, 22.002], [9.757, 7.349, 22.002], [0.624, 7.352, 23.478], [0.67, 2.101, 21.518], [4.845, 10.495, 15.359], [9.862, 0.872, 15.699], [8.709, 0.413, 17.93], [1.048, 2.114, 19.501], [3.393, 9.097, 21.714], [2.374, 5.549, 17.687], [3.741, 7.286, 18.029], [8.316, 0.346, 23.524], [2.293, 2.461, 17.743], [0.906, 2.103, 16.198], [4.736, 3.634, 19.862], [3.066, 7.344, 23.526], [3.392, 2.099, 21.713], [9.888, 9.157, 17.948], [8.643, 9.098, 21.714], [3.645, 3.964, 18.274], [3.067, 3.847, 23.527], [2.025, 7.617, 19.094], [9.756, 0.348, 22.001], [2.014, 0.245, 19.16], [6.233, 2.203, 19.411], [7.539, 3.608, 19.562], [4.506, 0.348, 22.001], [5.874, 0.352, 23.474], [0.672, 5.602, 21.519], [8.643, 2.099, 21.712], [5.874, 7.351, 23.477], [0.727, 9.221, 19.462], [0.671, 9.101, 21.518], [10.028, 0.382, 19.918], [7.683, 2.212, 17.405], [7.171, 5.596, 23.103], [5.921, 9.101, 21.519], [10.051, 7.288, 16.185], [4.59, 9.09, 17.807], [8.317, 3.846, 23.526], [8.896, 3.857, 18.149], [6.463, 5.817, 16.497], [2.28, 0.46, 16.092], [1.159, 9.207, 14.604], [7.297, 9.968, 16.816], [6.08, 2.349, 15.792], [7.552, 8.004, 18.732], [8.863, 1.0, 14.187], [6.542, 7.459, 15.665], [8.654, 9.169, 14.61], [10.273, 8.159, 14.478], [4.954, 2.35, 17.649], [1.814, 3.6, 15.052], [9.09, 7.349, 18.087], [4.711, 7.498, 19.774], [9.353, 0.317, 12.572], [2.961, 9.717, 14.892], [3.676, 0.552, 17.786], [6.909, 9.202, 15.229], [3.503, 7.83, 15.496], [5.944, 9.069, 13.311], [4.905, 5.626, 17.572], [9.089, 2.822, 13.833], [3.302, 10.399, 13.268]]}, "structure_after_r2SCAN": {"cell_angstrom": [10.5, 10.5, 29.0], "elements": "O Si Si O O Si Si O O Si O O Si O O O O O Si O O O O O O O O O Si O O Si O O O Si Si O O O Si O O O Si O O Si O O Si Si Si O Si O O O O Si O O Si Si Si O Si Si O O O O O O Hf O Hf Hf O O O O Hf Hf O Hf O O O O O O Hf Hf O O Hf Hf O O Hf O O Hf Hf O O O O Hf Hf O O Hf O O Hf O O O O O Hf O O Hf O Hf O Hf O O O O Hf O O O Hf O O O O Hf Ti O O O Yb O Ti O O Ti O O Ti O O Ti Yb Ti O O O O O", "tags": "01110100000101101000111101010101000000001111011110100011100101011101100111221122212122111222121122112212222111121121112212121211122222121122112111111111111111111111111", "positions_angstrom": [[0.079, 10.281, 7.825], [9.296, 4.313, 13.144], [7.634, 5.797, 11.064], [1.265, 3.734, 10.007], [1.404, 2.57, 7.621], [6.108, 4.033, 9.04], [5.028, 10.358, 7.189], [2.867, 2.865, 5.511], [10.083, 4.404, 7.845], [9.795, 4.608, 6.233], [2.537, 8.238, 8.593], [8.415, 2.199, 11.084], [1.362, 2.436, 6.0], [10.122, 7.767, 12.647], [6.294, 0.494, 11.109], [9.0, 10.304, 5.666], [8.838, 6.788, 10.624], [5.268, 10.115, 8.768], [1.043, 3.939, 8.421], [8.203, 4.44, 5.882], [0.041, 8.848, 10.096], [6.541, 6.603, 11.966], [0.69, 2.068, 11.918], [1.052, 6.773, 10.455], [4.459, 1.349, 6.886], [1.847, 6.458, 14.151], [0.972, 0.906, 5.609], [5.666, 8.569, 10.697], [0.024, 10.211, 6.188], [2.789, 3.667, 12.322], [4.045, 9.175, 6.656], [6.812, 2.089, 11.208], [6.815, 3.069, 7.665], [0.403, 8.743, 5.666], [2.076, 5.134, 8.026], [9.358, 0.05, 8.877], [3.682, 5.298, 8.248], [0.218, 3.483, 5.473], [10.279, 6.094, 5.783], [7.656, 1.917, 5.546], [5.622, 7.918, 12.2], [4.087, 5.225, 14.192], [8.124, 4.658, 12.095], [4.423, 2.591, 14.356], [0.621, 7.326, 6.406], [4.756, 5.046, 9.478], [6.207, 2.387, 12.651], [6.394, 9.804, 9.943], [8.011, 9.661, 9.606], [2.228, 7.192, 6.196], [3.442, 6.738, 14.1], [4.264, 2.882, 6.357], [7.805, 0.562, 6.411], [8.265, 0.832, 7.956], [9.814, 1.395, 11.393], [5.98, 2.779, 10.033], [7.227, 5.058, 9.66], [6.435, 10.212, 6.407], [4.238, 3.925, 7.614], [3.399, 3.762, 13.87], [4.31, 6.599, 7.494], [4.152, 7.432, 12.776], [3.308, 7.849, 7.205], [1.313, 3.537, 11.625], [1.096, 7.881, 9.234], [10.172, 0.926, 9.918], [7.058, 3.302, 6.094], [10.19, 7.514, 11.093], [9.474, 5.434, 14.28], [5.545, 3.432, 5.478], [0.199, 7.421, 7.991], [0.212, 4.489, 12.318], [10.844, 5.76, 17.53], [6.918, 4.672, 15.119], [5.088, 4.011, 21.633], [1.206, 4.014, 23.107], [6.512, 9.366, 18.99], [0.566, 5.535, 15.412], [6.504, 5.766, 21.15], [3.974, 5.761, 21.345], [3.648, 0.509, 23.155], [10.421, 3.746, 16.044], [7.752, 2.26, 22.733], [1.602, 5.772, 19.071], [9.225, 5.761, 21.345], [7.753, 9.259, 22.733], [10.732, 4.035, 19.442], [10.711, 2.076, 17.749], [7.889, 0.548, 19.22], [8.897, 7.509, 23.157], [6.457, 4.014, 23.105], [6.501, 2.264, 21.148], [5.357, 0.604, 13.251], [2.503, 9.258, 22.734], [2.706, 4.035, 19.419], [10.598, 7.451, 19.45], [2.503, 5.76, 22.735], [5.089, 7.511, 21.634], [8.438, 5.753, 17.31], [5.339, 0.591, 19.352], [2.502, 2.26, 22.733], [1.207, 0.514, 23.106], [7.16, 0.863, 14.46], [10.34, 4.011, 21.633], [10.339, 7.512, 21.633], [1.206, 7.515, 23.109], [1.252, 2.264, 21.149], [5.039, 10.444, 15.214], [10.171, 0.94, 15.556], [9.218, 0.571, 17.758], [1.614, 2.268, 19.168], [3.975, 9.26, 21.345], [2.988, 5.698, 17.534], [4.27, 7.408, 17.749], [8.898, 0.509, 23.156], [2.752, 2.613, 17.367], [1.25, 2.201, 15.961], [5.296, 3.767, 19.507], [3.647, 7.508, 23.158], [3.974, 2.262, 21.344], [10.366, 9.299, 17.615], [9.224, 9.261, 21.345], [4.162, 4.08, 17.968], [3.649, 4.01, 23.158], [2.551, 7.81, 18.748], [10.338, 0.511, 21.632], [2.53, 0.406, 18.802], [6.758, 2.342, 19.034], [8.074, 3.73, 19.304], [5.088, 0.511, 21.632], [6.456, 0.515, 23.106], [1.254, 5.765, 21.15], [9.225, 2.262, 21.343], [6.456, 7.514, 23.108], [1.272, 9.366, 19.102], [1.253, 9.264, 21.149], [10.56, 0.509, 19.559], [8.124, 2.34, 17.155], [7.753, 5.76, 22.734], [6.503, 9.264, 21.15], [10.173, 7.391, 15.825], [5.073, 9.215, 17.46], [8.899, 4.01, 23.157], [9.374, 3.985, 17.887], [6.95, 5.985, 16.26], [2.517, 0.49, 15.866], [1.308, 9.28, 14.298], [7.492, 10.118, 16.915], [6.482, 2.718, 15.356], [8.067, 8.108, 18.487], [9.007, 0.927, 14.152], [6.728, 7.667, 15.588], [8.69, 9.448, 14.607], [10.216, 8.462, 14.328], [5.433, 2.525, 17.242], [2.038, 3.694, 14.802], [9.574, 7.473, 17.807], [5.279, 7.684, 19.436], [9.493, 0.272, 12.508], [3.049, 9.71, 14.665], [4.171, 0.69, 17.363], [6.827, 9.468, 15.366], [3.682, 7.853, 15.326], [6.126, 9.135, 13.191], [5.437, 5.71, 17.304], [9.044, 2.79, 13.734], [3.507, 10.489, 13.094]]}, "run_times": ["melt and quench of 2 cells with the learned potential PET-MAD, 64 runs (167 atoms): 2,597 to 5,814 s each on 4 vCPUs (AMD EPYC, Intel Xeon).", "r²SCAN relaxation in VASP, 128 runs (167 atoms): 1,083 to 16,173 s each on 16 vCPUs (AMD EPYC, Intel Xeon).", "HSE06 single point in VASP, 4 runs (167 atoms): 1,856 to 2,210 s each on 16 vCPUs (AMD EPYC, Intel Xeon)."]}